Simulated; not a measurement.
{"series": "Capture at the levels of C_Al–H_i in α-Al₂O₃", "what_changes": "the charge", "about": "These values are gathered from the members' own records, and the series may have further members that aren't given here. A pair of members is compared in the methods that have both. The methods disagree on it if two put it in opposite orders, each by more than any stated margin, and it's otherwise too close to tell if one is within that margin. Signs are counted likewise. A percentage is null where the mean size is within the margin. Agreement between methods doesn't show that they're right.", "quantities": [{"quantity": "the level above the valence band, in eV", "methods_and_checks": ["DFT, in supercells of 120 to 224 sites, with the screened hybrid HSE06, r²SCAN with 1/ε∞ of exact exchange (DD-r²SCAN), the middle-range hybrid HISS and plain r²SCAN. Each has its own band edges and its own curves, along the line between the two charges' minima. A small v is a vacancy. HSE06's levels passed their lab check, missing 55 measured ones, mostly in Si, Ge and GaN, by 0.13 eV on average (10% of the gap), while HISS's and r²SCAN's failed it. HSE06's differences within a host missed by 0.14 eV, nearly their own mean size, its only three in oxides were about 0.4 eV too shallow, and no gate oxide or silicon nitride was checked."], "members": [{"member": "(0/-1)", "note": "-1 is never the stable charge. Its own record has further notes.", "HSE06": 5.65, "DD-r²SCAN": 6.49, "HISS": 6.22, "r²SCAN": 4.61}, {"member": "(-1/-2)", "note": "-1 is never the stable charge. Its own record has further notes. In C_Al–H_i(-2), C has left its site.", "HSE06": 5.63, "DD-r²SCAN": 6.82, "HISS": 6.36, "r²SCAN": 4.89}], "agreement": {"margin": 0.03, "all methods": {"on_each_member's_sign": {"disagree": 0}, "on_each_pair's_order": {"agree": 0, "disagree": 0}}, "DD-r²SCAN against HSE06": {"on_each_member's_sign": {"disagree": 0}, "on_each_pair's_order": {"agree": 0, "disagree": 0}, "mean_difference": 1.02, "mean_absolute_difference_as_percent_of_the_mean_size": 18.0, "mean_absolute_difference_in_changes_between_members_as_percent_of_their_mean_size": null}, "HISS against HSE06": {"on_each_member's_sign": {"disagree": 0}, "on_each_pair's_order": {"agree": 0, "disagree": 0}, "mean_difference": 0.65, "mean_absolute_difference_as_percent_of_the_mean_size": 11.5, "mean_absolute_difference_in_changes_between_members_as_percent_of_their_mean_size": null}, "r²SCAN against HSE06": {"on_each_member's_sign": {"disagree": 0}, "on_each_pair's_order": {"agree": 0, "disagree": 0}, "mean_difference": -0.89, "mean_absolute_difference_as_percent_of_the_mean_size": 15.8, "mean_absolute_difference_in_changes_between_members_as_percent_of_their_mean_size": null}}}, {"quantity": "the mean of the two charges' relaxation energies, in eV", "methods_and_checks": ["DFT, in supercells of 120 to 224 sites, with the screened hybrid HSE06, r²SCAN with 1/ε∞ of exact exchange (DD-r²SCAN), the middle-range hybrid HISS and plain r²SCAN. Each has its own band edges and its own curves, along the line between the two charges' minima. A small v is a vacancy. These missed their lab check: 20 in HSE06, mostly in GaN, were too large by 0.17 eV on average (53% of their mean), as an offset and not a factor, though changes within a host were good to 28%."], "members": [{"member": "(0/-1)", "note": "-1 is never the stable charge. Its own record has further notes. HSE06's, DD-r²SCAN's, HISS's and r²SCAN's rest on an extended curve.", "HSE06": 3.88, "r²SCAN": 3.64}, {"member": "(-1/-2)", "note": "-1 is never the stable charge. Its own record has further notes. In C_Al–H_i(-2), C has left its site.", "HSE06": 3.21, "DD-r²SCAN": 3.44, "HISS": 3.43, "r²SCAN": 3.1}]}, {"quantity": "the classical barrier to capturing an electron, in eV, where the level is in the gap and the curves give one under 2.5", "methods_and_checks": ["DFT, in supercells of 120 to 224 sites, with the screened hybrid HSE06, r²SCAN with 1/ε∞ of exact exchange (DD-r²SCAN), the middle-range hybrid HISS and plain r²SCAN. Each has its own band edges and its own curves, along the line between the two charges' minima. A small v is a vacancy. These missed their lab check: half of 16 in HSE06 were 0.12 to 2.3 eV where the measured activation energy is under 0.09, so a high one doesn't show that the real capture is slow."], "members": [{"member": "(0/-1)", "note": "-1 is never the stable charge. Its own record has further notes. HSE06's and r²SCAN's rest on an extended curve."}, {"member": "(-1/-2)", "note": "-1 is never the stable charge. Its own record has further notes. In C_Al–H_i(-2), C has left its site.", "HSE06": 0.02, "DD-r²SCAN": 0.05, "HISS": 0.01, "r²SCAN": 0.04}]}, {"quantity": "the classical barrier to capturing a hole, in eV, where the level is in the gap and the curves give one under 2.5", "methods_and_checks": ["DFT, in supercells of 120 to 224 sites, with the screened hybrid HSE06, r²SCAN with 1/ε∞ of exact exchange (DD-r²SCAN), the middle-range hybrid HISS and plain r²SCAN. Each has its own band edges and its own curves, along the line between the two charges' minima. A small v is a vacancy. These missed their lab check: half of 16 in HSE06 were 0.12 to 2.3 eV where the measured activation energy is under 0.09, so a high one doesn't show that the real capture is slow."], "members": [{"member": "(0/-1)", "note": "-1 is never the stable charge. Its own record has further notes. HSE06's is over 2.5."}, {"member": "(-1/-2)", "note": "-1 is never the stable charge. Its own record has further notes. In C_Al–H_i(-2), C has left its site. HSE06's is 0.7 to 1.1, by where the extension begins. DD-r²SCAN's and HISS's rest on an extended curve. In HSE06 the range of the hole's barrier includes an extension from a point at which two orbitals seem to mix, which tends to be too high."}]}]}